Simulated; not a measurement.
{"formula": "ScCu5Ga7", "space_group": "Imm2", "property": "electric field gradients and quadrupole couplings", "method": {"name": "r²SCAN", "program": "dft", "known_error": "In our tests on 74 crystals, 83 quadrupole couplings of various elements lay typically 10% from the measured ones, and within 25% four times in five, though small ones can be far off."}, "notes": ["The gradients are for atoms at rest. Vzz is the tensor's principal value of largest size. A coupling is the size of eQVzz/h, for the isotope's tabulated quadrupole moment Q (Stone, IAEA, INDC(NDS)-0833, 2021). A site's number counts its element's sites in the structure's order."], "caution": "Some of these results are doubtful; see the notes after them.", "values": {"sites": {"Sc": {"Vzz_1e21_V_per_m2": -0.45, "asymmetry": 0.15, "isotope": "45Sc", "quadrupole_coupling_size_MHz": 2.4, "highest_NQR_line_MHz": 0.513}, "Cu1": {"Vzz_1e21_V_per_m2": 2.38, "asymmetry": 0.62, "Vzz_axis": "along c", "isotope": "63Cu", "quadrupole_coupling_size_MHz": 12.7, "highest_NQR_line_MHz": 6.73}, "Cu2": {"Vzz_1e21_V_per_m2": 1.62, "asymmetry": 0.74, "Vzz_axis": "at 47° to its shortest bond (to Ga)", "isotope": "63Cu", "quadrupole_coupling_size_MHz": 8.62, "highest_NQR_line_MHz": 4.69}, "Ga1": {"Vzz_1e21_V_per_m2": -6.95, "asymmetry": 1.0, "isotope": "69Ga", "quadrupole_coupling_size_MHz": 28.7, "highest_NQR_line_MHz": 16.6}, "Ga2": {"Vzz_1e21_V_per_m2": -5.43, "asymmetry": 0.44, "isotope": "69Ga", "quadrupole_coupling_size_MHz": 22.5, "highest_NQR_line_MHz": 11.6}, "Ga3": {"Vzz_1e21_V_per_m2": 3.21, "asymmetry": 0.65, "isotope": "69Ga", "quadrupole_coupling_size_MHz": 13.3, "highest_NQR_line_MHz": 7.09}, "Ga4": {"Vzz_1e21_V_per_m2": 6.87, "asymmetry": 0.4, "isotope": "69Ga", "quadrupole_coupling_size_MHz": 28.4, "highest_NQR_line_MHz": 14.6}, "Ga5": {"Vzz_1e21_V_per_m2": 6.11, "asymmetry": 0.83, "isotope": "69Ga", "quadrupole_coupling_size_MHz": 25.3, "highest_NQR_line_MHz": 14.0}}}, "structure": {"cell": {"a": 5.132, "b": 8.666, "c": 8.39}, "sites": [["Sc", "2a", 0, 0, 0], ["Cu", "2b", 0, 0.5, 0.2593], ["Cu", "8e", 0.2477, 0.2523, 0.7466], ["Ga", "2a", 0, 0, 0.3494], ["Ga", "2a", 0, 0, 0.6552], ["Ga", "2b", 0, 0.5, 0.7322], ["Ga", "4d", 0, 0.3133, 0.4893], ["Ga", "4d", 0, 0.3385, 0.0054]], "relaxed_in": "r²SCAN", "starting_structure": "a calculated one from the Alexandria database"}, "ground_state": {"method": "r²SCAN", "program": "dft", "energy_above_hull_meV_per_atom": 31, "magnetic_order": "none"}, "notes_on_the_results": {"notes": ["At Cu2, a coarser mesh of k-points changes the gradient by 7%.", "By Löwdin's projections, Cu1's d orbitals hold 9.72 electrons, and dxy + dx²−y² − (dxz + dyz)/2 − dz² is +0.03, with z along the axis of Vzz; Cu2's d orbitals hold 9.71 electrons, and dxy + dx²−y² − (dxz + dyz)/2 − dz² is +0.02, with z along the axis of Vzz. These counts move charge from anions to cations, so they compare only between sites with like neighbours, and to about 0.03 electron. A positive imbalance makes Vzz more positive, but uneven p orbitals, which aren't counted, often outweigh it.", "At Sc, Ga1, Ga2, Ga3, Ga4 and Ga5, a coarser mesh of k-points may change the gradient by up to a quarter, or by 0.04 × 10²¹ V/m² where it is small.", "Where the asymmetry is near 1, Vzz's sign and axis say little."]}, "run_times": {"this_property": ["r²SCAN single point with electric field gradients, 2 runs (13 atoms): 24 s (500 k-points) and 44 s (1,215 k-points) on 16 vCPUs (AMD EPYC).", "r²SCAN single point (13 atoms, 500 k-points): 33 s on 16 vCPUs (AMD EPYC).", "Together these used 27 vCPU-minutes."]}}